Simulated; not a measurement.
{"formula": "RhTeI", "space_group": "C2/m", "property": "relaxed structure and formation energy", "method": {"name": "r²SCAN+rVV10", "program": "our DFT code", "known_error": "On layered crystals in our tests, it missed measured formation enthalpies by 0.08 eV per atom and volumes by 1.9% on average. Its competing phases and elements may have used any of our builds. Put on one zero, their energies agreed within 0.13 meV per atom in nine of ten, but about one magnetic run in fifty ended in another state."}, "notes": ["The values with spin–orbit coupling rest on a further run, with no atom moved. All the others leave it out. In our tests on six compounds, our DFT code and VASP differed by 0.01 eV per atom on average in the coupling's effect on the formation energy.", "The hull is built from a list of measured and predicted phases of these elements, in the same method. Most of those were relaxed by a learned potential and then loosely by DFT, which in a few left the potential's cell as it was.", "In our tests the cohesive energies of 22 transition metals missed by 0.4 eV per atom on average, and a compound carries its elements' errors in proportion.", "The formation energy is relative to fcc Rh, trigonal Te and solid I₂.", "With spin–orbit coupling a gap in r²SCAN+rVV10 is usually too narrow, so it needn't be nearer the real one than the gap without."], "caution": "Some of these results are doubtful; see the notes after them.", "values": {"formation_energy_eV_per_atom": -0.42, "energy_above_hull_meV_per_atom": 8, "cohesive_energy_eV_per_atom": 3.68, "band_gap_eV": 0.65, "gap_is_direct": false, "least_direct_gap_eV": 0.77, "density_g_per_cm3": 7.09, "volume_Å3_per_atom": 27.91, "magnetic_order": "none", "formation_energy_with_spin_orbit_eV_per_atom": -0.404, "band_gap_with_spin_orbit_eV": 0.48, "least_direct_gap_with_spin_orbit_eV": 0.68, "dimensions_of_bonding": 2, "is_polar": false, "nearest_neighbours_Å": {"Rh–Te": 2.59, "Rh–I": 2.78}, "neighbours": {"Rh": "3 Te (1 at 2.59 and 2 at 2.60 Å) and 3 I (2 at 2.78 and 1 at 2.79 Å) [RhTe₃I₃ octahedron, angles 83 to 97°]", "Te": "3 Rh (1 at 2.59 and 2 at 2.60 Å)", "I": "3 Rh (2 at 2.78 and 1 at 2.79 Å)"}, "shortest_distances_of_other_pairs_Å": {"Rh–Rh": 3.87}, "lowest_mixture_of_other_formulas": [{"formula": "RhI3", "space_group": "C2/m", "share_of_atoms": 0.444, "formation_energy_eV_per_atom": -0.356, "structure_is_from": "the Materials Project"}, {"formula": "RhTe2", "space_group": "C2/m", "share_of_atoms": 0.333, "formation_energy_eV_per_atom": -0.479, "structure_is_by_analogy": true}, {"formula": "RhTe", "space_group": "P2_1/c", "share_of_atoms": 0.222, "formation_energy_eV_per_atom": -0.406, "structure_is_by_analogy": true}], "energy_above_that_mixture_meV_per_atom": -12}, "structure": {"cell": {"a": 14.198, "b": 3.867, "c": 6.964, "beta": 118.83}, "sites": [["Rh", "4i", 0.2505, 0, 0.2439], ["Te", "4i", 0.3549, 0, 0.0244], ["I", "4i", 0.1252, 0, 0.4522]], "relaxed_in": "r²SCAN+rVV10", "before_relaxation": {"source": "a calculated one, made by putting other elements into a structure from the Materials Project or the Crystallography Open Database and relaxing it with the learned potential PET-OMat", "space_group": "C2/m", "cell": {"a": 15.589, "b": 3.918, "c": 7.024, "beta": 116.76}, "sites": [["Rh", "4i", 0.25, 0, 0.2436], ["Te", "4i", 0.3435, 0, 0.0151], ["I", "4i", 0.1397, 0, 0.4672]]}}, "notes_on_the_results": {"notes": ["DFT reaches this structure both by itself and after a learned potential has taken the relaxation's first steps. No distortion of lower symmetry was looked for, except any that an order of spins or orbitals brings, so the crystal may be unstable against one.", "With a gap as narrow as this crystal's, r²SCAN+rVV10 can put the wrong valley lowest, as it does in Ge.", "Through its 3 Te and 3 I, Rh shares edges with 6 Rh.", "The strongest bonds, judged by their lengths, form layers, and the shortest contact between those is I–I at 3.92 Å.", "The crystal lies 8 meV per atom above another structure of this formula, one from our own calculations in space group F-43m. That structure has a formation energy of −0.427 eV per atom and 29.2 Å³ per atom, and is listed with 12 atoms in its primitive cell. On its own mesh of k-points, that structure's gap is 1.1 eV in r²SCAN+rVV10.", "The RhTe₂ in the mixture lies 24 meV per atom below a measured form, which is in space group Pa-3 (COD 4124648).", "The relaxed crystal is itself among the listed phases, one built by analogy with a form of RhTeCl.", "No moments survive from a start with parallel spins.", "The band gap is indirect, from a point near k = (0.75, 0.01, −0.29) to a point near k = (0.45, 0.26, 0.28). The least direct gap lies at the zone-boundary point k = (1, 0, −0.5). Here k is in the reciprocal axes of the conventional cell.", "In our tests on compounds of Rh, Ir, Pd, Pt or Au with oxygen or a halogen, so narrow a gap in r²SCAN+rVV10 was typically 45 to 65% narrower than HSE06's, which may itself be too wide."]}, "run_times": {"relaxation_and_ground_state": ["Our DFT code, r²SCAN+rVV10 single point, 5 runs (6 atoms): from 7 s (64 k-points) to 15 s (288 k-points) on 4 vCPUs (AMD EPYC), summing to 57 s.", "Our DFT code, r²SCAN+rVV10 relaxation, 2 runs (6 atoms): 11 s (108 k-points, 8 steps) and 11 s (240 k-points, 6 steps) on 16 vCPUs (AMD EPYC).", "Our DFT code, r²SCAN+rVV10 relaxation, 2 runs (6 atoms): 9 s (36 k-points, 6 steps) and 13 s (60 k-points, 5 steps) on 4 vCPUs (AMD EPYC).", "Our DFT code, r²SCAN+rVV10 single point with band energies (6 atoms, 135 k-points, bands at 215 k-points): 9 s on 16 vCPUs (AMD EPYC).", "Our DFT code, r²SCAN+rVV10 single point with band energies (6 atoms, 135 k-points, bands at 39 k-points): 11 s on 4 vCPUs (AMD EPYC).", "Our DFT code, r²SCAN+rVV10+SOC single point with band energies, 2 runs (6 atoms, 64 k-points): 6 s (with a search for the band edges over many further k-points) and 8 s (bands at 13 k-points) on 16 vCPUs (AMD EPYC).", "Together these used 18 vCPU-minutes."]}}